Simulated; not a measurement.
{"formula": "C18H5F5", "space_group": "P-1", "property": "relaxed structure and formation energy", "method": {"name": "r²SCAN+rVV10", "program": "dft", "known_error": "On molecular and organic crystals with hydrogen in our tests, none with a Hubbard U, it put 14 formation energies 0.1 eV per atom below their measured enthalpies, and made volumes 5% too small, on average. Its competing phases and elements may have used any of our builds. Put on one zero, their energies agreed within 0.13 meV per atom in nine of ten, but about one magnetic run in fifty ended in another state."}, "notes": ["The hull is built from a list of measured and predicted phases of these elements, in the same method. Most of those were relaxed by a learned potential and then loosely by DFT, which in a few left the potential's cell as it was.", "The cohesive energy is relative to free atoms, and not to free molecules.", "An organic compound can lie far above the hull and still keep, since its bonds change only over high barriers.", "The groups are judged by their atoms' distances, and leave out bonds to metals.", "A label such as C1 counts that element's sites, in the structure's order.", "The formation energy is relative to graphite, H₂ molecules and F₂ molecules.", "Our list of phases has no other structure of this formula, so none was compared.", "In a crystal of molecules, the gap in r²SCAN+rVV10 was typically 35 to 45% narrower than by G₀W₀ in our tests."], "values": {"formation_energy_eV_per_atom": -0.084, "energy_above_hull_meV_per_atom": 515, "cohesive_energy_eV_per_atom": 5.62, "band_gap_eV": 2.31, "gap_is_direct": false, "least_direct_gap_eV": 2.32, "density_g_per_cm3": 1.62, "volume_Å3_per_atom": 11.55, "magnetic_order": "none", "covalent_groups_of_non_metals_per_formula_unit": {"C18H5F5": 1}, "dimensions_of_bonding": 0, "is_polar": false, "nearest_neighbours_Å": {"C–H": 1.08, "C–C": 1.22, "C–F": 1.32}, "neighbours": {"C1, C2, C3, C6 and C8": "1 H at 1.08 Å and 2 C at 1.39 to 1.41 Å (C–C–C 120°)", "C4 and C15": "3 C at 1.40 to 1.41 Å", "C5 and C14": "2 C (1 at 1.22 and 1 at 1.40 to 1.41 Å) (179 to 180° apart)", "C7, C9, C11 and C13": "2 C at 1.22 to 1.33 Å (179 to 180° apart)", "C10, C12, C16, C17 and C18": "1 F at 1.32 to 1.33 Å and 2 C at 1.38 to 1.40 Å", "H1, H2, H3, H4 and H5": "1 C at 1.08 Å", "F1, F2, F3, F4 and F5": "1 C at 1.32 to 1.33 Å"}, "lowest_mixture_of_other_formulas": [{"formula": "C", "share_of_atoms": 0.643}, {"formula": "HF", "space_group": "Cmc2_1", "share_of_atoms": 0.357, "formation_energy_eV_per_atom": -1.678, "structure_is_from": "our own calculations"}], "energy_above_that_mixture_meV_per_atom": 515}, "structure": {"cell": {"a": 7.243, "b": 7.766, "c": 12.782, "alpha": 99.65, "beta": 93.63, "gamma": 112.85}, "sites": [["C", "2i", 0.0877, 0.091, 0.2461], ["C", "2i", 0.1098, 0.2564, 0.3165], ["C", "2i", 0.135, 0.0976, 0.1424], ["C", "2i", 0.1804, 0.432, 0.2835], ["C", "2i", 0.1991, 0.5998, 0.3536], ["C", "2i", 0.2064, 0.2714, 0.1094], ["C", "2i", 0.214, 0.7465, 0.4132], ["C", "2i", 0.2298, 0.438, 0.179], ["C", "2i", 0.2336, 0.9081, 0.4781], ["C", "2i", 0.2366, 0.5337, 0.8298], ["C", "2i", 0.251, 0.0566, 0.5376], ["C", "2i", 0.2571, 0.7001, 0.898], ["C", "2i", 0.2702, 0.2186, 0.602], ["C", "2i", 0.2851, 0.3655, 0.6613], ["C", "2i", 0.3038, 0.5341, 0.7294], ["C", "2i", 0.3453, 0.8732, 0.8665], ["C", "2i", 0.3936, 0.712, 0.7005], ["C", "2i", 0.4153, 0.8796, 0.7681], ["H", "2i", 0.0341, 0.9565, 0.2723], ["H", "2i", 0.0741, 0.2524, 0.3973], ["H", "2i", 0.117, 0.9677, 0.0876], ["H", "2i", 0.243, 0.2766, 0.0288], ["H", "2i", 0.285, 0.5738, 0.1541], ["F", "2i", 0.1484, 0.3685, 0.8609], ["F", "2i", 0.1923, 0.6953, 0.9933], ["F", "2i", 0.365, 0.0344, 0.9312], ["F", "2i", 0.4618, 0.7203, 0.607], ["F", "2i", 0.5056, 0.0474, 0.741]], "relaxed_in": "r²SCAN+rVV10", "before_relaxation": {"source": "a measured one from the Crystallography Open Database", "space_group": "P-1", "cell": {"a": 7.372, "b": 7.961, "c": 13.26, "alpha": 101.45, "beta": 91.36, "gamma": 114.54}, "sites": [["C", "2i", 0.1003, 0.1043, 0.2513], ["C", "2i", 0.121, 0.2699, 0.3186], ["C", "2i", 0.1408, 0.1048, 0.1502], ["C", "2i", 0.1824, 0.4374, 0.2845], ["C", "2i", 0.2013, 0.6092, 0.3534], ["C", "2i", 0.2029, 0.2705, 0.1158], ["C", "2i", 0.2152, 0.7517, 0.4109], ["C", "2i", 0.2246, 0.4372, 0.1824], ["C", "2i", 0.2353, 0.9159, 0.4767], ["C", "2i", 0.2476, 0.5306, 0.8304], ["C", "2i", 0.2518, 0.0601, 0.5352], ["C", "2i", 0.263, 0.6927, 0.8986], ["C", "2i", 0.271, 0.2228, 0.6018], ["C", "2i", 0.2854, 0.3643, 0.6611], ["C", "2i", 0.3027, 0.5324, 0.7311], ["C", "2i", 0.3354, 0.8612, 0.8679], ["C", "2i", 0.3758, 0.7064, 0.7028], ["C", "2i", 0.3934, 0.8691, 0.7703], ["H", "2i", 0.0582, 0.99, 0.2748], ["H", "2i", 0.0932, 0.2691, 0.3881], ["H", "2i", 0.1258, 0.9908, 0.1041], ["H", "2i", 0.2308, 0.2702, 0.0462], ["H", "2i", 0.2682, 0.5512, 0.1587], ["F", "2i", 0.1764, 0.3675, 0.8617], ["F", "2i", 0.2074, 0.6868, 0.9935], ["F", "2i", 0.3508, 0.0195, 0.9332], ["F", "2i", 0.4312, 0.715, 0.6084], ["F", "2i", 0.4664, 0.0347, 0.7423]]}}, "measured": ["Measured at 193 K: a = 7.372 Å, b = 7.961 Å, c = 13.260 Å, α = 101.45°, β = 91.36° and γ = 114.54° (Kendall et al., Organic letters, 2008; COD 1504675). The relaxed volume is 6.1% smaller. In the measured cell, the relaxed fractional coordinates put every atom within 0.27 Å of its measured place."], "notes_on_the_results": {"notes": ["DFT reaches this structure both by itself and after a learned potential has taken the relaxation's first steps. No distortion of lower symmetry was looked for, except any that an order of spins or orbitals brings, so the crystal may be unstable against one.", "Its volume ends 6% smaller than in the measured structure from which it began. The calculation leaves out thermal and zero-point expansion.", "The strongest bonds, judged by their lengths, form separate C₁₈H₅F₅ groups, and the shortest contact between those is H–F at 2.51 Å. Between atoms other than H it is F–F at 2.81 Å.", "No moments survive from a start with parallel spins.", "The band gap is indirect, from Γ to the zone-boundary point k = (0, 0.5, 0). The least direct gap lies at a point near k = (0.04, 0.01, −0.21). Here k is in the reciprocal axes of the conventional cell."]}, "run_times": {"relaxation_and_ground_state": ["The learned potential PET-MAD, first guess at the structure, which DFT may not use (56 atoms): 33 s on 4 vCPUs (AMD EPYC).", "r²SCAN+rVV10 single point, 2 runs (56 atoms, 18 k-points, spin-polarised): 9 to 18 s each on 16 vCPUs.", "r²SCAN+rVV10 relaxation, 5 runs (56 atoms): from 16 s (12 k-points, 14 steps) to 42 s (75 k-points, 2 steps) on 16 vCPUs, summing to 2.1 min.", "r²SCAN+rVV10 single point with band energies, 3 runs (56 atoms, 18 k-points): from 22 s (bands at 30 k-points) to 53 s (bands at 95 k-points) on 16 vCPUs (Intel Xeon), summing to 1.7 min.", "Together these used 70 vCPU-minutes."]}}